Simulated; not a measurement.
{"material": "Ag₃Sb on AlN(10-10)", "family": "contacts to nitride semiconductors", "design": {"semiconductor": "AlN", "face": "(10-10)", "contact": "Ag3Sb"}, "name": "Ag₃Sb on AlN(10-10)", "semiconductor": "AlN", "semiconductor_face": "(10-10)", "contact": "Ag3Sb", "contact_structure": "relaxed from COD 1510041", "contact_space_group": "Pmmn", "spin": "none, so any magnetic order is left out", "terminating_element": null, "segregated_element": null, "method": "Periodic cells of alternating semiconductor and contact, each with two interfaces and its own orientation of the contact, which takes the strain. The learned potential PET-MAD chose each cell's endings and arrangement. Our DFT code then relaxed all but the semiconductor's middle in r²SCAN (PAW, 480 eV). A barrier joins r²SCAN's Fermi level to the bulk's HSE06 band edges through the electrostatic potential in that middle, with spin–orbit coupling in the valence edge. It and the interface energy are means of the cell's two interfaces. The interface energy is against the bulk semiconductor and the strained contact, whose strain energy is the learned potential's, at the chemical potentials given, which are in the middle of any range that is left free, and against the pure element for any added atoms. That with no reservoir has each cell at the potentials that favour it least, of those that the two crystals allow. A relaxation has settled once its forces are under 0.12 eV/Å and the next step promises under 0.03 eV, or once they are under 0.35 eV/Å and two steps have gained under 0.03 eV.", "check_against_measurements": {"summary": "This method failed its comparison with measurements on such contacts. Against published electron barriers of 13 contacts on GaN and AlN, it was 1.16 eV off (root mean square), though studies of n-type and p-type layers differ by more than that among themselves. Within one study, the difference between two contacts was 1.00 eV off, which is worse than the 0.42 eV of predicting none. AlGaN₂, BN, most compounds and interface energies are unchecked. That comparison came before the search was made to favour stoichiometric faces, and a rerun of most of its cases was still worse than predicting none. The calculated gaps of GaN and AlN are 3.15 and 5.61 eV, against a measured 3.43 (Liu et al., MRS Proceedings) and 6.02 (Physical Review B 82, 075208, 2010). So these values are this method's, and aren't known to be a real contact's.", "properties": {}}, "notes": ["every interface is clean and at 0 K; the search lets the outer 3 to 4 Å of each crystal mix, which for a reactive metal can take up most or all of the contact, as that may be only 11 Å thick", "the search is short and can miss the lowest arrangement, and the barriers have no image lowering or band bending", "the k-mesh is shifted to leave out the zone's centre, so states at a band's very edge aren't sampled; a negative barrier means that the Fermi level lies in the band, and its size is rough", "VASP supplied the band edges' small steps from the k-mesh to the true extrema, and the spin–orbit shift", "in choosing the cells, any more or less N than a stoichiometric face has was priced at whichever end of the semiconductor's range of chemical potentials favours it least"], "electron_barrier_eV": 2.92, "hole_barrier_eV": 2.68, "hse06_band_gap_eV": 5.61, "interface_energy_J_per_m2": 1.9, "interface_energy_with_no_reservoir_J_per_m2": 1.9, "values_are": "means over the cells", "cells_without_a_result": 0, "barrier_standard_error_eV": 0.14, "barrier_standard_error_is": "from the 0.27 eV by which such a contact's cells usually scatter", "chemical_potentials_against_the_elements_eV": {"Al": -1.63, "N": -1.63, "Ag": 0.04, "Sb": 0.04}, "cells": [{"contact_face": "(001)", "contact_strains_percent": [3.6, 1.8], "area_angstrom2": 30.9, "formula": "Ag18Al36N36Sb6", "electron_barrier_eV": 2.84, "hole_barrier_eV": 2.77, "interface_energy_J_per_m2": 1.85, "k_mesh": [6, 4, 1], "largest_force_eV_per_angstrom": 0.081, "relaxation_settled": true, "thickest_mixed_layer_angstrom": 0.0, "contact_atoms": 24, "contact_atoms_over_3.6_angstrom_from_the_semiconductors": 16, "structure_from_the_learned_potential": {"lattice_angstrom": [[0.0, 4.974, 0.0], [-6.212, 0.0, 0.0], [-1.541, -0.006, 39.859]], "species": ["Sb", "Ag", "Ag", "Sb", "Ag", "Ag", "Al", "Al", "N", "N", "N", "Al", "N", "Al", "Al", "Al", "N", "N", "N", "N", "Al", "Al", "Al", "N", "Al", "N", "Al", "N", "Al", "N", "Al", "N", "Al", "N", "Al", "N", "Al", "N", "Al", "N", "Al", "N", "Al", "N", "Al", "N", "Al", "N", "Al", "N", "Al", "N", "Al", "N", "Al", "N", "Al", "N", "Al", "N", "Al", "N", "Al", "Al", "N", "N", "N", "N", "Al", "Al", "Al", "N", "Al", "N", "N", "N", "Al", "Al", "Ag", "Ag", "Sb", "Ag", "Ag", "Sb", "Ag", "Ag", "Ag", "Ag", "Sb", "Ag", "Ag", "Sb", "Ag", "Ag", "Ag", "Ag"], "cartesian_positions_angstrom": [[-4.662, 2.677, -15.783], [-1.559, 2.647, -15.682], [-4.671, 0.116, -13.974], [-1.564, 0.188, -13.865], [-3.174, 2.53, -13.281], [-6.162, 2.523, -13.278], [-0.019, 4.93, -11.142], [-3.09, 4.93, -11.144], [-3.108, 3.107, -11.122], [-0.003, 3.107, -11.121], [-4.66, 0.607, -10.366], [-4.66, 2.503, -10.324], [-1.555, 0.614, -10.319], [-1.555, 2.504, -10.317], [-4.66, 4.973, -8.511], [-1.554, 4.974, -8.495], [-4.66, 3.08, -8.514], [-1.554, 3.083, -8.508], [-3.111, 0.6, -7.63], [-6.21, 0.6, -7.631], [-6.212, 2.5, -7.618], [-3.108, 2.5, -7.617], [0.001, 0.012, -5.822], [0.0, 3.088, -5.828], [-3.107, 0.012, -5.822], [-3.106, 3.088, -5.828], [-1.553, 2.501, -4.931], [-1.553, 0.602, -4.931], [-4.659, 2.501, -4.931], [-4.659, 0.602, -4.931], [-4.659, 0.014, -3.138], [-4.659, 3.089, -3.138], [-1.553, 0.014, -3.138], [-1.553, 3.089, -3.138], [0.0, 2.501, -2.242], [0.0, 0.602, -2.242], [-3.106, 2.501, -2.242], [-3.106, 0.602, -2.242], [-3.106, 0.014, -0.448], [-3.106, 3.089, -0.448], [0.0, 0.014, -0.448], [0.0, 3.089, -0.448], [-4.659, 2.501, 0.448], [-4.659, 0.602, 0.448], [-1.553, 2.501, 0.448], [-1.553, 0.602, 0.448], [-1.553, 0.014, 2.242], [-1.553, 3.089, 2.242], [-4.659, 0.014, 2.242], [-4.659, 3.089, 2.242], [-3.106, 2.501, 3.138], [-3.106, 0.602, 3.138], [0.0, 2.501, 3.138], [0.0, 0.602, 3.138], [0.0, 0.014, 4.931], [0.0, 3.089, 4.931], [-3.106, 0.014, 4.931], [-3.106, 3.089, 4.931], [-1.554, 2.5, 5.822], [-1.554, 0.603, 5.827], [-4.657, 2.5, 5.822], [-4.659, 0.602, 5.827], [-1.553, 4.99, 7.617], [-4.657, 4.99, 7.618], [-4.654, 3.089, 7.631], [-1.555, 3.089, 7.63], [0.001, 0.6, 8.508], [-3.105, 0.596, 8.514], [0.002, 2.491, 8.495], [-3.104, 2.489, 8.512], [-6.21, 4.996, 10.317], [0.002, 3.105, 10.318], [-3.104, 4.994, 10.325], [-3.103, 3.098, 10.365], [-4.658, 0.626, 11.121], [-1.552, 0.626, 11.122], [-4.674, 2.449, 11.142], [-1.533, 2.449, 11.144], [-1.618, 0.053, 13.281], [-4.607, 0.05, 13.279], [-6.212, 2.685, 13.864], [-3.107, 2.618, 13.984], [-6.212, 0.156, 15.683], [-3.103, 0.196, 15.783], [-4.681, 2.652, 16.526], [-1.515, 2.65, 16.526], [-4.696, 0.167, 18.217], [-1.509, 0.17, 18.218], [-6.204, 2.658, 19.036], [-3.098, 2.656, 19.027], [-6.209, 0.167, 20.833], [-3.1, 0.172, 20.825], [-4.612, 2.655, 21.638], [-1.586, 2.652, 21.643], [-4.627, 0.158, 23.329], [-1.576, 0.16, 23.333]]}, "structure_relaxed_in_r2scan": {"lattice_angstrom": [[0.0, 4.974, 0.0], [-6.212, 0.0, 0.0], [-1.544, -0.041, 39.889]], "species": ["Sb", "Ag", "Ag", "Sb", "Ag", "Ag", "Al", "Al", "N", "N", "N", "Al", "N", "Al", "Al", "Al", "N", "N", "N", "N", "Al", "Al", "Al", "N", "Al", "N", "Al", "N", "Al", "N", "Al", "N", "Al", "N", "Al", "N", "Al", "N", "Al", "N", "Al", "N", "Al", "N", "Al", "N", "Al", "N", "Al", "N", "Al", "N", "Al", "N", "Al", "N", "Al", "N", "Al", "N", "Al", "N", "Al", "Al", "N", "N", "N", "N", "Al", "Al", "Al", "N", "Al", "N", "N", "N", "Al", "Al", "Ag", "Ag", "Sb", "Ag", "Ag", "Sb", "Ag", "Ag", "Ag", "Ag", "Sb", "Ag", "Ag", "Sb", "Ag", "Ag", "Ag", "Ag"], "cartesian_positions_angstrom": [[-4.663, 2.743, -15.768], [-1.557, 2.677, -15.688], [-4.665, 0.086, -13.926], [-1.558, 0.196, -13.966], [-3.17, 2.505, -13.267], [-6.157, 2.505, -13.267], [-0.012, 4.936, -11.145], [-3.095, 4.936, -11.145], [-3.108, 3.119, -11.111], [0.0, 3.119, -11.111], [-4.659, 0.616, -10.353], [-4.66, 2.515, -10.322], [-1.554, 0.619, -10.326], [-1.554, 2.513, -10.32], [-4.659, 4.975, -8.517], [-1.554, 4.977, -8.508], [-4.659, 3.084, -8.505], [-1.553, 3.086, -8.504], [-3.109, 0.6, -7.631], [-6.21, 0.6, -7.631], [-6.212, 2.502, -7.62], [-3.106, 2.502, -7.62], [0.001, 0.012, -5.828], [-0.0, 3.088, -5.826], [-3.107, 0.012, -5.828], [-3.106, 3.088, -5.826], [-1.553, 2.501, -4.931], [-1.553, 0.602, -4.931], [-4.659, 2.501, -4.931], [-4.659, 0.602, -4.931], [-4.659, 0.014, -3.138], [-4.659, 3.089, -3.138], [-1.553, 0.014, -3.138], [-1.553, 3.089, -3.138], [0.0, 2.501, -2.242], [0.0, 0.602, -2.242], [-3.106, 2.501, -2.242], [-3.106, 0.602, -2.242], [-3.106, 0.014, -0.448], [-3.106, 3.089, -0.448], [0.0, 0.014, -0.448], [0.0, 3.089, -0.448], [-4.659, 2.501, 0.448], [-4.659, 0.602, 0.448], [-1.553, 2.501, 0.448], [-1.553, 0.602, 0.448], [-1.553, 0.014, 2.242], [-1.553, 3.089, 2.242], [-4.659, 0.014, 2.242], [-4.659, 3.089, 2.242], [-3.106, 2.501, 3.138], [-3.106, 0.602, 3.138], [0.0, 2.501, 3.138], [0.0, 0.602, 3.138], [0.0, 0.014, 4.931], [0.0, 3.089, 4.931], [-3.106, 0.014, 4.931], [-3.106, 3.089, 4.931], [-1.554, 2.499, 5.827], [-1.553, 0.602, 5.826], [-4.658, 2.499, 5.827], [-4.659, 0.602, 5.826], [-1.553, 4.99, 7.619], [-4.658, 4.99, 7.619], [-4.656, 3.088, 7.63], [-1.555, 3.088, 7.63], [0.0, 0.601, 8.502], [-3.105, 0.599, 8.503], [0.0, 2.491, 8.507], [-3.105, 2.489, 8.516], [-6.211, 5.002, 10.319], [0.001, 3.108, 10.324], [-3.105, 5.004, 10.321], [-3.105, 3.105, 10.352], [-4.657, 0.634, 11.109], [-1.553, 0.634, 11.109], [-4.67, 2.451, 11.143], [-1.541, 2.451, 11.143], [-1.613, 0.019, 13.264], [-4.599, 0.019, 13.264], [-6.21, 2.68, 13.959], [-3.106, 2.571, 13.927], [-6.21, 0.173, 15.684], [-3.103, 0.237, 15.763], [-4.655, 2.665, 16.571], [-1.55, 2.664, 16.571], [-4.699, 0.184, 18.217], [-1.507, 0.183, 18.217], [-6.208, 2.705, 19.073], [-3.102, 2.68, 19.043], [-6.207, 0.187, 20.838], [-3.101, 0.214, 20.809], [-4.611, 2.662, 21.665], [-1.591, 2.662, 21.665], [-4.657, 0.163, 23.312], [-1.546, 0.163, 23.311]]}}, {"contact_face": "(100)", "contact_strains_percent": [1.9, -4.9], "area_angstrom2": 61.8, "formula": "Ag42Al72N72Sb14", "electron_barrier_eV": 2.98, "hole_barrier_eV": 2.63, "interface_energy_J_per_m2": 1.97, "k_mesh": [4, 4, 1], "largest_force_eV_per_angstrom": 0.092, "relaxation_settled": true, "thickest_mixed_layer_angstrom": 0.0, "contact_atoms": 56, "contact_atoms_over_3.6_angstrom_from_the_semiconductors": 40, "structure_from_the_learned_potential": {"lattice_angstrom": [[3.106, 4.974, 0.0], [-9.318, 4.974, 0.0], [0.004, 0.004, 42.135]], "species": ["Ag", "Ag", "Ag", "Ag", "Ag", "Sb", "Ag", "Sb", "Ag", "Ag", "Ag", "Sb", "Ag", "Ag", "Ag", "Sb", "Al", "Al", "Al", "N", "Al", "N", "N", "N", "N", "N", "N", "Al", "Al", "Al", "Al", "N", "Al", "Al", "Al", "N", "N", "N", "N", "Al", "N", "N", "N", "N", "Al", "Al", "Al", "Al", "Al", "N", "Al", "N", "Al", "N", "Al", "N", "Al", "N", "Al", "N", "Al", "N", "Al", "N", "Al", "N", "Al", "N", "Al", "N", "Al", "N", "Al", "N", "Al", "N", "Al", "N", "Al", "N", "Al", "N", "Al", "N", "Al", "N", "Al", "N", "Al", "N", "Al", "N", "Al", "N", "Al", "N", "Al", "N", "Al", "N", "Al", "N", "Al", "N", "Al", "N", "Al", "N", "Al", "N", "Al", "N", "Al", "N", "Al", "N", "Al", "N", "Al", "N", "Al", "N", "Al", "N", "Al", "N", "Al", "N", "Al", "Al", "Al", "Al", "N", "N", "N", "N", "Al", "N", "N", "N", "N", "Al", "Al", "Al", "N", "Al", "Al", "Al", "Al", "N", "N", "N", "N", "N", "Al", "N", "Al", "Al", "N", "Al", "Sb", "Ag", "Ag", "Ag", "Sb", "Ag", "Ag", "Ag", "Sb", "Ag", "Sb", "Ag", "Ag", "Ag", "Ag", "Ag", "Ag", "Ag", "Ag", "Ag", "Ag", "Ag", "Sb", "Sb", "Ag", "Ag", "Ag", "Ag", "Ag", "Ag", "Sb", "Sb", "Ag", "Ag", "Ag", "Ag", "Ag", "Ag", "Sb", "Sb"], "cartesian_positions_angstrom": [[-3.118, 4.514, -16.232], [-1.455, 2.122, -16.104], [-6.147, 4.547, -16.092], [-6.212, 9.517, -16.073], [-1.605, 7.045, -16.09], [0.058, 4.614, -16.038], [-7.794, 7.057, -15.999], [-4.565, 7.03, -16.001], [-4.528, 5.202, -13.75], [1.674, 5.379, -13.673], [-1.648, 5.242, -13.668], [-7.756, 5.344, -13.701], [0.061, 2.926, -13.472], [-3.049, 7.688, -13.44], [-6.181, 7.741, -13.435], [-3.122, 2.687, -13.261], [-3.108, 4.995, -11.185], [0.003, 4.924, -11.137], [-6.24, 4.929, -11.127], [0.0, 3.11, -11.147], [-6.196, 9.904, -11.131], [-3.108, 3.11, -11.146], [-3.109, 8.077, -11.145], [-6.215, 8.081, -11.142], [-4.667, 5.58, -10.353], [1.553, 5.592, -10.345], [-1.553, 5.59, -10.339], [-4.668, 7.481, -10.343], [-7.762, 7.483, -10.335], [-1.525, 2.502, -10.317], [-1.582, 7.483, -10.309], [-7.769, 5.592, -10.297], [-4.66, 4.983, -8.504], [1.552, 4.973, -8.5], [-1.554, 4.976, -8.5], [-1.558, 3.085, -8.523], [-4.66, 8.051, -8.52], [-4.654, 3.089, -8.518], [1.55, 3.086, -8.517], [-7.767, 4.971, -8.489], [-3.105, 5.577, -7.634], [-0.002, 5.575, -7.633], [-0.005, 0.601, -7.626], [-6.211, 5.572, -7.627], [-6.214, 7.474, -7.622], [0.002, 2.501, -7.619], [-3.108, 7.478, -7.62], [-3.106, 2.501, -7.616], [-3.106, 4.988, -5.823], [-3.106, 3.089, -5.832], [0.0, 4.986, -5.822], [-0.001, 3.089, -5.832], [-6.211, 4.986, -5.821], [-3.105, 8.061, -5.832], [-0.001, 0.011, -5.82], [-6.212, 8.061, -5.832], [-4.659, 2.501, -4.931], [-1.553, 5.576, -4.931], [-1.553, 2.501, -4.931], [1.553, 5.576, -4.931], [-4.659, 7.475, -4.931], [-4.659, 5.576, -4.931], [1.553, 2.501, -4.931], [-7.765, 5.576, -4.931], [-1.553, 4.988, -3.138], [-1.553, 3.089, -3.138], [1.553, 4.988, -3.138], [1.553, 3.089, -3.138], [-4.659, 4.988, -3.138], [-4.659, 3.089, -3.138], [-7.765, 4.988, -3.138], [-4.659, 8.062, -3.138], [-3.106, 2.501, -2.242], [0.0, 5.576, -2.242], [0.0, 2.501, -2.242], [0.0, 0.602, -2.242], [-3.106, 7.475, -2.242], [-3.106, 5.576, -2.242], [-6.212, 7.475, -2.242], [-6.212, 5.576, -2.242], [0.0, 4.988, -0.448], [0.0, 3.089, -0.448], [0.0, 0.014, -0.448], [-6.212, 8.062, -0.448], [-3.106, 4.988, -0.448], [-3.106, 3.089, -0.448], [-6.212, 4.988, -0.448], [-3.106, 8.062, -0.448], [-1.553, 2.501, 0.448], [1.553, 5.576, 0.448], [1.553, 2.501, 0.448], [-7.765, 5.576, 0.448], [-4.659, 2.501, 0.448], [-1.553, 5.576, 0.448], [-4.659, 7.475, 0.448], [-4.659, 5.576, 0.448], [1.553, 4.988, 2.242], [1.553, 3.089, 2.242], [-7.765, 4.988, 2.242], [-4.659, 8.062, 2.242], [-1.553, 4.988, 2.242], [-1.553, 3.089, 2.242], [-4.659, 4.988, 2.242], [-4.659, 3.089, 2.242], [0.0, 2.501, 3.138], [0.0, 0.602, 3.138], [-6.212, 7.475, 3.138], [-6.212, 5.576, 3.138], [-3.106, 2.501, 3.138], [0.0, 5.576, 3.138], [-3.106, 7.475, 3.138], [-3.106, 5.576, 3.138], [0.0, 0.014, 4.931], [-6.212, 8.062, 4.931], [-6.212, 4.988, 4.931], [-3.106, 8.062, 4.931], [0.0, 4.988, 4.931], [0.0, 3.089, 4.931], [-3.106, 4.988, 4.931], [-3.106, 3.089, 4.931], [1.553, 2.502, 5.823], [-7.765, 5.577, 5.831], [-4.658, 7.474, 5.822], [-4.66, 5.576, 5.832], [-1.552, 2.5, 5.821], [1.554, 5.575, 5.831], [-4.66, 2.499, 5.821], [-1.554, 5.575, 5.831], [-7.763, 4.99, 7.616], [-4.655, 4.99, 7.619], [1.552, 4.993, 7.62], [-1.553, 4.989, 7.621], [-4.662, 3.09, 7.626], [-1.55, 3.087, 7.627], [-4.658, 8.064, 7.632], [1.556, 3.092, 7.634], [-3.106, 2.487, 8.49], [-3.107, 5.577, 8.516], [0.0, 5.567, 8.519], [0.006, 0.606, 8.517], [-6.214, 5.575, 8.522], [-3.104, 7.462, 8.5], [-6.21, 7.466, 8.5], [0.002, 2.499, 8.505], [-3.105, 3.109, 10.296], [3.08, 5.001, 10.309], [-6.18, 4.993, 10.317], [-3.1, 5.0, 10.334], [-0.005, 4.999, 10.342], [-6.207, 8.081, 10.339], [-3.102, 8.084, 10.345], [-0.003, 3.097, 10.353], [-1.553, 5.6, 11.14], [1.553, 5.595, 11.144], [-1.532, 7.422, 11.129], [-7.764, 5.602, 11.144], [-1.577, 2.447, 11.128], [-4.652, 7.413, 11.135], [-4.655, 5.6, 11.148], [-7.763, 7.486, 11.182], [-7.781, 5.185, 13.259], [1.611, 5.207, 13.439], [-1.523, 5.263, 13.43], [-4.596, 5.423, 13.47], [-3.09, 2.866, 13.701], [-6.308, 7.738, 13.668], [-2.98, 7.878, 13.675], [0.129, 2.723, 13.748], [0.099, 4.551, 15.999], [-3.131, 4.574, 15.996], [-4.596, 7.105, 16.033], [-6.263, 9.534, 16.091], [-1.549, 7.033, 16.069], [-1.482, 2.066, 16.096], [-6.108, 4.615, 16.108], [-7.774, 7.002, 16.225], [0.054, 2.935, 18.6], [-4.555, 5.438, 18.551], [-6.258, 7.835, 18.645], [-1.589, 5.352, 18.524], [1.64, 5.38, 18.587], [-2.985, 7.883, 18.554], [-7.793, 5.327, 18.574], [-3.122, 2.884, 18.567], [-6.267, 9.513, 21.106], [-1.608, 7.027, 21.027], [-7.802, 6.995, 21.081], [-3.143, 4.509, 21.048], [-1.455, 2.1, 21.079], [-6.114, 4.586, 21.058], [0.083, 4.581, 21.064], [-4.576, 7.068, 21.07], [0.102, 2.948, 23.579], [-4.606, 5.42, 23.529], [-6.248, 7.838, 23.609], [-1.599, 5.347, 23.486], [1.672, 5.395, 23.58], [-3.019, 7.865, 23.548], [-7.781, 5.369, 23.57], [-3.135, 2.84, 23.56]]}, "structure_relaxed_in_r2scan": {"lattice_angstrom": [[3.106, 4.974, 0.0], [-9.318, 4.974, 0.0], [-0.001, 0.061, 42.103]], "species": ["Ag", "Ag", "Ag", "Ag", "Ag", "Sb", "Ag", "Sb", "Ag", "Ag", "Ag", "Sb", "Ag", "Ag", "Ag", "Sb", "Al", "Al", "Al", "N", "Al", "N", "N", "N", "N", "N", "N", "Al", "Al", "Al", "Al", "N", "Al", "Al", "Al", "N", "N", "N", "N", "Al", "N", "N", "N", "N", "Al", "Al", "Al", "Al", "Al", "N", "Al", "N", "Al", "N", "Al", "N", "Al", "N", "Al", "N", "Al", "N", "Al", "N", "Al", "N", "Al", "N", "Al", "N", "Al", "N", "Al", "N", "Al", "N", "Al", "N", "Al", "N", "Al", "N", "Al", "N", "Al", "N", "Al", "N", "Al", "N", "Al", "N", "Al", "N", "Al", "N", "Al", "N", "Al", "N", "Al", "N", "Al", "N", "Al", "N", "Al", "N", "Al", "N", "Al", "N", "Al", "N", "Al", "N", "Al", "N", "Al", "N", "Al", "N", "Al", "N", "Al", "N", "Al", "N", "Al", "Al", "Al", "Al", "N", "N", "N", "N", "Al", "N", "N", "N", "N", "Al", "Al", "Al", "N", "Al", "Al", "Al", "Al", "N", "N", "N", "N", "N", "Al", "N", "Al", "Al", "N", "Al", "Sb", "Ag", "Ag", "Ag", "Sb", "Ag", "Ag", "Ag", "Sb", "Ag", "Sb", "Ag", "Ag", "Ag", "Ag", "Ag", "Ag", "Ag", "Ag", "Ag", "Ag", "Ag", "Sb", "Sb", "Ag", "Ag", "Ag", "Ag", "Ag", "Ag", "Sb", "Sb", "Ag", "Ag", "Ag", "Ag", "Ag", "Ag", "Sb", "Sb"], "cartesian_positions_angstrom": [[-3.125, 4.458, -16.236], [-1.464, 2.052, -16.075], [-6.1, 4.478, -16.048], [-6.234, 9.492, -16.124], [-1.614, 6.978, -16.075], [0.03, 4.551, -16.085], [-7.805, 7.028, -15.984], [-4.61, 6.962, -16.03], [-4.372, 5.228, -13.706], [1.611, 5.222, -13.677], [-1.545, 5.211, -13.686], [-7.851, 5.254, -13.766], [0.017, 2.789, -13.44], [-2.928, 7.707, -13.428], [-6.256, 7.583, -13.361], [-3.076, 2.613, -13.253], [-3.13, 5.028, -11.236], [0.007, 4.96, -11.167], [-6.223, 4.952, -11.122], [0.002, 3.138, -11.134], [-6.201, 9.917, -11.14], [-3.1, 3.125, -11.16], [-3.104, 8.108, -11.124], [-6.212, 8.096, -11.118], [-4.665, 5.601, -10.317], [1.559, 5.608, -10.324], [-1.563, 5.602, -10.342], [-4.66, 7.499, -10.338], [-7.764, 7.5, -10.335], [-1.524, 2.522, -10.32], [-1.575, 7.494, -10.318], [-7.769, 5.606, -10.304], [-4.656, 4.993, -8.512], [1.552, 4.983, -8.513], [-1.557, 4.991, -8.526], [-1.559, 3.098, -8.514], [-4.657, 8.067, -8.504], [-4.649, 3.097, -8.511], [1.549, 3.095, -8.504], [-7.767, 4.986, -8.503], [-3.102, 5.583, -7.627], [-0.003, 5.58, -7.631], [-0.004, 0.608, -7.621], [-6.21, 5.579, -7.621], [-6.212, 7.481, -7.626], [-0.001, 2.509, -7.624], [-3.105, 7.485, -7.625], [-3.105, 2.506, -7.622], [-3.105, 4.989, -5.83], [-3.105, 3.09, -5.825], [-0.001, 4.988, -5.831], [-0.002, 3.09, -5.825], [-6.212, 4.988, -5.828], [-3.104, 8.063, -5.824], [-0.001, 0.013, -5.828], [-6.212, 8.063, -5.824], [-4.659, 2.501, -4.931], [-1.553, 5.576, -4.931], [-1.553, 2.501, -4.931], [1.553, 5.576, -4.931], [-4.659, 7.475, -4.931], [-4.659, 5.576, -4.931], [1.553, 2.501, -4.931], [-7.765, 5.576, -4.931], [-1.553, 4.988, -3.138], [-1.553, 3.089, -3.138], [1.553, 4.988, -3.138], [1.553, 3.089, -3.138], [-4.659, 4.988, -3.138], [-4.659, 3.089, -3.138], [-7.765, 4.988, -3.138], [-4.659, 8.062, -3.138], [-3.106, 2.501, -2.242], [0.0, 5.576, -2.242], [0.0, 2.501, -2.242], [0.0, 0.602, -2.242], [-3.106, 7.475, -2.242], [-3.106, 5.576, -2.242], [-6.212, 7.475, -2.242], [-6.212, 5.576, -2.242], [0.0, 4.988, -0.448], [0.0, 3.089, -0.448], [0.0, 0.014, -0.448], [-6.212, 8.062, -0.448], [-3.106, 4.988, -0.448], [-3.106, 3.089, -0.448], [-6.212, 4.988, -0.448], [-3.106, 8.062, -0.448], [-1.553, 2.501, 0.448], [1.553, 5.576, 0.448], [1.553, 2.501, 0.448], [-7.765, 5.576, 0.448], [-4.659, 2.501, 0.448], [-1.553, 5.576, 0.448], [-4.659, 7.475, 0.448], [-4.659, 5.576, 0.448], [1.553, 4.988, 2.242], [1.553, 3.089, 2.242], [-7.765, 4.988, 2.242], [-4.659, 8.062, 2.242], [-1.553, 4.988, 2.242], [-1.553, 3.089, 2.242], [-4.659, 4.988, 2.242], [-4.659, 3.089, 2.242], [0.0, 2.501, 3.138], [0.0, 0.602, 3.138], [-6.212, 7.475, 3.138], [-6.212, 5.576, 3.138], [-3.106, 2.501, 3.138], [0.0, 5.576, 3.138], [-3.106, 7.475, 3.138], [-3.106, 5.576, 3.138], [0.0, 0.014, 4.931], [-6.212, 8.062, 4.931], [-6.212, 4.988, 4.931], [-3.106, 8.062, 4.931], [0.0, 4.988, 4.931], [0.0, 3.089, 4.931], [-3.106, 4.988, 4.931], [-3.106, 3.089, 4.931], [1.554, 2.503, 5.831], [-7.764, 5.577, 5.825], [-4.66, 7.475, 5.832], [-4.66, 5.578, 5.825], [-1.553, 2.502, 5.828], [1.555, 5.577, 5.824], [-4.66, 2.5, 5.828], [-1.553, 5.576, 5.824], [-7.763, 4.995, 7.622], [-4.66, 4.998, 7.624], [1.554, 5.0, 7.625], [-1.553, 4.997, 7.626], [-4.663, 3.097, 7.622], [-1.552, 3.094, 7.621], [-4.662, 8.068, 7.631], [1.557, 3.098, 7.627], [-3.108, 2.502, 8.504], [-3.11, 5.585, 8.504], [0.002, 5.583, 8.504], [0.01, 0.613, 8.511], [-6.218, 5.588, 8.514], [-3.106, 7.473, 8.513], [-6.216, 7.481, 8.527], [0.002, 2.509, 8.512], [-3.11, 3.124, 10.304], [3.084, 5.012, 10.319], [-6.184, 5.013, 10.32], [-3.105, 5.017, 10.335], [-0.002, 5.016, 10.338], [-6.222, 8.093, 10.343], [-3.1, 8.099, 10.325], [-0.006, 3.118, 10.318], [-1.553, 5.614, 11.118], [1.555, 5.626, 11.125], [-1.542, 7.435, 11.141], [-7.759, 5.617, 11.161], [-1.564, 2.47, 11.122], [-4.651, 7.451, 11.169], [-4.658, 5.63, 11.134], [-7.789, 7.52, 11.236], [-7.737, 5.114, 13.255], [1.729, 5.239, 13.431], [-1.598, 5.116, 13.364], [-4.644, 5.294, 13.442], [-3.194, 2.79, 13.768], [-6.208, 7.713, 13.69], [-3.051, 7.727, 13.678], [0.284, 2.76, 13.705], [0.046, 4.509, 16.029], [-3.147, 4.576, 15.984], [-4.63, 7.074, 16.093], [-6.275, 9.498, 16.078], [-1.577, 7.041, 16.128], [-1.444, 2.024, 16.051], [-6.125, 4.575, 16.074], [-7.787, 6.98, 16.239], [0.092, 2.892, 18.597], [-4.523, 5.373, 18.56], [-6.232, 7.801, 18.684], [-1.575, 5.31, 18.436], [1.66, 5.338, 18.546], [-2.988, 7.843, 18.586], [-7.753, 5.288, 18.519], [-3.102, 2.836, 18.641], [-6.288, 9.498, 21.079], [-1.628, 7.013, 21.029], [-7.835, 6.983, 21.052], [-3.174, 4.498, 21.054], [-1.472, 2.076, 21.053], [-6.13, 4.563, 21.053], [0.041, 4.565, 21.032], [-4.617, 7.052, 21.074], [0.135, 2.897, 23.546], [-4.567, 5.392, 23.508], [-6.235, 7.81, 23.673], [-1.571, 5.327, 23.424], [1.669, 5.368, 23.521], [-2.998, 7.838, 23.561], [-7.761, 5.334, 23.464], [-3.093, 2.816, 23.588]]}}, {"contact_face": "(100)", "contact_strains_percent": [3.6, -6.4], "area_angstrom2": 30.9, "formula": "Ag20Al36N36Sb7", "electron_barrier_eV": 3.05, "hole_barrier_eV": 2.55, "interface_energy_J_per_m2": 1.88, "rough_electron_barriers_at_the_semiconductors_upper_and_lower_faces_from_the_field_in_its_middle_eV": [3.11, 2.99], "k_mesh": [6, 4, 1], "largest_force_eV_per_angstrom": 0.082, "relaxation_settled": true, "thickest_mixed_layer_angstrom": 0.0, "contact_atoms": 27, "contact_atoms_over_3.6_angstrom_from_the_semiconductors": 20, "structure_from_the_learned_potential": {"lattice_angstrom": [[0.0, 4.974, 0.0], [-6.212, 0.0, 0.0], [1.571, -2.471, 41.812]], "species": ["Ag", "Ag", "Ag", "Sb", "Ag", "Sb", "Ag", "Ag", "N", "N", "Al", "Al", "N", "Al", "Al", "N", "Al", "N", "N", "Al", "N", "N", "Al", "Al", "Al", "N", "Al", "N", "Al", "N", "Al", "N", "Al", "N", "Al", "N", "Al", "N", "Al", "N", "Al", "N", "Al", "N", "Al", "N", "Al", "N", "Al", "N", "Al", "N", "Al", "N", "Al", "N", "Al", "N", "Al", "N", "Al", "N", "Al", "N", "Al", "Al", "N", "N", "Al", "N", "N", "Al", "N", "Al", "Al", "N", "Al", "N", "N", "Al", "Ag", "Ag", "Sb", "Sb", "Ag", "Ag", "Ag", "Ag", "Ag", "Ag", "Sb", "Ag", "Ag", "Ag", "Sb", "Ag", "Ag", "Ag", "Sb"], "cartesian_positions_angstrom": [[-0.061, 1.087, -16.134], [-3.082, 1.085, -16.133], [-1.572, 3.541, -15.934], [-4.674, 3.446, -15.965], [-4.674, 0.353, -13.726], [-1.566, 0.377, -13.694], [-3.159, 2.776, -13.428], [-6.176, 2.776, -13.428], [-3.107, 3.103, -11.147], [-0.005, 3.103, -11.147], [-3.088, 4.925, -11.117], [-0.021, 4.924, -11.114], [-4.66, 0.609, -10.357], [-4.661, 2.506, -10.348], [-1.555, 2.506, -10.333], [-1.555, 0.615, -10.296], [-4.66, 4.973, -8.504], [-4.66, 3.08, -8.526], [-1.554, 3.084, -8.514], [-1.554, 4.974, -8.483], [-3.112, 0.601, -7.625], [-6.208, 0.6, -7.625], [-3.108, 2.501, -7.623], [-6.211, 2.501, -7.623], [0.002, 0.012, -5.82], [0.0, 3.088, -5.83], [-3.107, 0.012, -5.819], [-3.107, 3.088, -5.83], [-1.553, 2.501, -4.931], [-1.553, 0.602, -4.931], [-4.659, 2.501, -4.931], [-4.659, 0.602, -4.931], [-4.659, 0.014, -3.138], [-4.659, 3.089, -3.138], [-1.553, 0.014, -3.138], [-1.553, 3.089, -3.138], [0.0, 2.501, -2.242], [0.0, 0.602, -2.242], [-3.106, 2.501, -2.242], [-3.106, 0.602, -2.242], [-3.106, 0.014, -0.448], [-3.106, 3.089, -0.448], [0.0, 0.014, -0.448], [0.0, 3.089, -0.448], [-4.659, 2.501, 0.448], [-4.659, 0.602, 0.448], [-1.553, 2.501, 0.448], [-1.553, 0.602, 0.448], [-1.553, 0.014, 2.242], [-1.553, 3.089, 2.242], [-4.659, 0.014, 2.242], [-4.659, 3.089, 2.242], [-3.106, 2.501, 3.138], [-3.106, 0.602, 3.138], [0.0, 2.501, 3.138], [0.0, 0.602, 3.138], [0.0, 0.014, 4.931], [0.0, 3.089, 4.931], [-3.106, 0.014, 4.931], [-3.106, 3.089, 4.931], [-1.556, 2.5, 5.821], [-1.554, 0.602, 5.829], [-4.655, 2.5, 5.821], [-4.658, 0.602, 5.829], [-1.555, 4.99, 7.622], [-4.655, 4.99, 7.622], [-4.647, 3.089, 7.626], [-1.563, 3.089, 7.626], [-6.21, 2.492, 8.474], [0.0, 0.602, 8.507], [-3.105, 0.595, 8.528], [-3.104, 2.49, 8.523], [-6.209, 3.109, 10.267], [0.001, 4.995, 10.321], [-3.105, 4.992, 10.349], [-3.103, 3.093, 10.392], [-4.695, 2.445, 11.121], [-1.551, 0.62, 11.143], [-4.659, 0.62, 11.142], [-1.512, 2.446, 11.123], [-1.584, 0.207, 13.364], [-4.636, 0.207, 13.365], [-6.212, 2.822, 13.588], [-3.106, 1.031, 15.722], [-0.002, 1.048, 15.788], [-4.646, 3.586, 15.852], [-1.573, 3.58, 15.849], [-1.583, 0.282, 18.236], [-4.635, 0.282, 18.242], [-3.108, 2.786, 18.288], [-6.212, 2.819, 18.353], [-1.54, 3.626, 20.767], [-4.682, 3.63, 20.772], [-0.006, 1.095, 20.759], [-3.108, 1.056, 20.79], [-1.567, 0.279, 23.28], [-4.651, 0.28, 23.283], [-3.108, 2.784, 23.267], [-6.212, 2.803, 23.243]]}, "structure_relaxed_in_r2scan": {"lattice_angstrom": [[0.0, 4.974, 0.0], [-6.212, 0.0, 0.0], [1.562, -2.467, 41.774]], "species": ["Ag", "Ag", "Ag", "Sb", "Ag", "Sb", "Ag", "Ag", "N", "N", "Al", "Al", "N", "Al", "Al", "N", "Al", "N", "N", "Al", "N", "N", "Al", "Al", "Al", "N", "Al", "N", "Al", "N", "Al", "N", "Al", "N", "Al", "N", "Al", "N", "Al", "N", "Al", "N", "Al", "N", "Al", "N", "Al", "N", "Al", "N", "Al", "N", "Al", "N", "Al", "N", "Al", "N", "Al", "N", "Al", "N", "Al", "N", "Al", "Al", "N", "N", "Al", "N", "N", "Al", "N", "Al", "Al", "N", "Al", "N", "N", "Al", "Ag", "Ag", "Sb", "Sb", "Ag", "Ag", "Ag", "Ag", "Ag", "Ag", "Sb", "Ag", "Ag", "Ag", "Sb", "Ag", "Ag", "Ag", "Sb"], "cartesian_positions_angstrom": [[-0.026, 1.068, -16.16], [-3.102, 1.068, -16.159], [-1.564, 3.504, -15.937], [-4.668, 3.468, -15.904], [-4.669, 0.337, -13.692], [-1.561, 0.371, -13.75], [-3.145, 2.757, -13.417], [-6.187, 2.758, -13.416], [-3.107, 3.119, -11.141], [-0.001, 3.119, -11.141], [-3.089, 4.935, -11.122], [-0.019, 4.935, -11.122], [-4.66, 0.621, -10.351], [-4.66, 2.52, -10.347], [-1.554, 2.517, -10.336], [-1.554, 0.625, -10.301], [-4.66, 4.978, -8.513], [-4.66, 3.086, -8.52], [-1.554, 3.09, -8.513], [-1.554, 4.98, -8.496], [-3.111, 0.603, -7.627], [-6.208, 0.603, -7.627], [-3.107, 2.505, -7.626], [-6.212, 2.505, -7.626], [0.001, 0.013, -5.826], [0.0, 3.089, -5.83], [-3.108, 0.013, -5.826], [-3.106, 3.089, -5.83], [-1.553, 2.501, -4.931], [-1.553, 0.602, -4.931], [-4.659, 2.501, -4.931], [-4.659, 0.602, -4.931], [-4.659, 0.014, -3.138], [-4.659, 3.089, -3.138], [-1.553, 0.014, -3.138], [-1.553, 3.089, -3.138], [0.0, 2.501, -2.242], [0.0, 0.602, -2.242], [-3.106, 2.501, -2.242], [-3.106, 0.602, -2.242], [-3.106, 0.014, -0.448], [-3.106, 3.089, -0.448], [0.0, 0.014, -0.448], [0.0, 3.089, -0.448], [-4.659, 2.501, 0.448], [-4.659, 0.602, 0.448], [-1.553, 2.501, 0.448], [-1.553, 0.602, 0.448], [-1.553, 0.014, 2.242], [-1.553, 3.089, 2.242], [-4.659, 0.014, 2.242], [-4.659, 3.089, 2.242], [-3.106, 2.501, 3.138], [-3.106, 0.602, 3.138], [0.0, 2.501, 3.138], [0.0, 0.602, 3.138], [0.0, 0.014, 4.931], [0.0, 3.089, 4.931], [-3.106, 0.014, 4.931], [-3.106, 3.089, 4.931], [-1.557, 2.499, 5.827], [-1.554, 0.602, 5.829], [-4.655, 2.499, 5.827], [-4.658, 0.602, 5.829], [-1.556, 4.991, 7.627], [-4.656, 4.991, 7.627], [-4.648, 3.089, 7.627], [-1.564, 3.089, 7.627], [-6.212, 2.493, 8.484], [0.0, 0.604, 8.508], [-3.106, 0.598, 8.526], [-3.106, 2.492, 8.533], [-6.212, 3.112, 10.268], [-0.0, 5.001, 10.33], [-3.106, 5.002, 10.354], [-3.106, 3.102, 10.388], [-4.697, 2.45, 11.131], [-1.554, 0.629, 11.144], [-4.658, 0.629, 11.144], [-1.515, 2.45, 11.131], [-1.602, 0.184, 13.373], [-4.612, 0.184, 13.373], [-6.213, 2.848, 13.604], [-3.107, 1.04, 15.748], [-0.002, 1.03, 15.762], [-4.622, 3.572, 15.857], [-1.594, 3.572, 15.856], [-1.572, 0.275, 18.22], [-4.644, 0.275, 18.221], [-3.108, 2.781, 18.277], [-6.213, 2.822, 18.354], [-1.544, 3.666, 20.736], [-4.673, 3.666, 20.737], [-0.003, 1.12, 20.714], [-3.107, 1.095, 20.808], [-1.544, 0.284, 23.26], [-4.672, 0.285, 23.26], [-3.107, 2.81, 23.22], [-6.213, 2.806, 23.195]]}}, {"contact_face": "(010)", "contact_strains_percent": [-4.6, -6.4], "area_angstrom2": 46.3, "formula": "Ag35Al54N54Sb10", "electron_barrier_eV": 2.82, "hole_barrier_eV": 2.79, "interface_energy_J_per_m2": 1.92, "rough_electron_barriers_at_the_semiconductors_upper_and_lower_faces_from_the_field_in_its_middle_eV": [2.89, 2.75], "k_mesh": [6, 4, 1], "largest_force_eV_per_angstrom": 0.105, "relaxation_settled": true, "thickest_mixed_layer_angstrom": 0.0, "contact_atoms": 45, "contact_atoms_over_3.6_angstrom_from_the_semiconductors": 34, "structure_from_the_learned_potential": {"lattice_angstrom": [[0.0, 4.974, 0.0], [-9.318, 0.0, 0.0], [3.193, 3.193, 43.864]], "species": ["Ag", "Ag", "Ag", "Ag", "Ag", "Ag", "Ag", "Sb", "Sb", "Ag", "Ag", "Ag", "Ag", "N", "Al", "Al", "N", "Al", "N", "N", "N", "Al", "N", "Al", "Al", "Al", "Al", "N", "Al", "N", "N", "N", "N", "N", "Al", "Al", "Al", "Al", "N", "Al", "N", "Al", "N", "Al", "N", "Al", "N", "Al", "N", "Al", "N", "Al", "N", "Al", "N", "Al", "N", "Al", "N", "Al", "N", "Al", "N", "Al", "N", "Al", "N", "Al", "N", "Al", "N", "Al", "N", "Al", "N", "Al", "N", "Al", "N", "Al", "N", "Al", "N", "Al", "N", "Al", "N", "Al", "N", "Al", "N", "Al", "N", "Al", "N", "Al", "N", "Al", "Al", "Al", "N", "N", "N", "Al", "N", "N", "N", "Al", "Al", "N", "Al", "Al", "Al", "N", "N", "Al", "Al", "N", "N", "N", "Al", "Ag", "Ag", "Ag", "Sb", "Sb", "Ag", "Ag", "Ag", "Ag", "Ag", "Ag", "Ag", "Sb", "Sb", "Ag", "Ag", "Ag", "Ag", "Ag", "Ag", "Sb", "Sb", "Ag", "Ag", "Ag", "Ag", "Ag", "Ag", "Sb", "Sb", "Ag", "Ag"], "cartesian_positions_angstrom": [[-9.379, 2.815, -18.041], [-6.504, -0.07, -16.794], [-3.319, -0.076, -16.215], [-4.866, 2.407, -15.928], [-9.673, 0.259, -16.559], [-7.802, 2.504, -15.729], [-1.53, 2.679, -15.5], [-5.287, 0.114, -14.094], [-1.546, 0.209, -13.837], [-8.059, 5.016, -14.154], [-9.27, 2.516, -13.235], [-3.383, 2.489, -13.341], [-6.386, 2.526, -13.289], [-3.117, 3.105, -11.167], [-0.02, 4.941, -11.133], [-3.08, 4.922, -11.13], [-9.329, 3.119, -11.101], [-6.205, 4.929, -11.134], [-6.222, 3.109, -11.124], [-4.644, 0.605, -10.358], [-7.77, 0.614, -10.361], [-1.574, 2.511, -10.326], [-1.556, 0.621, -10.304], [-4.659, 2.504, -10.337], [-7.769, 2.51, -10.317], [-4.656, 4.974, -8.51], [-7.769, 4.973, -8.508], [-1.56, 3.087, -8.514], [-1.554, 4.976, -8.488], [-4.66, 3.082, -8.522], [-7.768, 3.081, -8.507], [-6.214, 0.595, -7.636], [-3.11, 0.603, -7.628], [-9.318, 0.601, -7.628], [-6.21, 2.498, -7.624], [-0.006, 2.502, -7.617], [-3.11, 2.504, -7.618], [-6.212, 0.01, -5.823], [-6.212, 3.085, -5.834], [-3.106, 0.012, -5.821], [-3.108, 3.089, -5.827], [0.002, 0.013, -5.821], [0.001, 3.089, -5.826], [-7.765, 2.501, -4.931], [-7.765, 0.602, -4.931], [-4.659, 2.501, -4.931], [-4.659, 0.602, -4.931], [-1.553, 2.501, -4.931], [-1.553, 0.602, -4.931], [-4.659, 0.014, -3.138], [-4.659, 3.089, -3.138], [-1.553, 0.014, -3.138], [-1.553, 3.089, -3.138], [-7.765, 0.014, -3.138], [-7.765, 3.089, -3.138], [-6.212, 2.501, -2.242], [-6.212, 0.602, -2.242], [-3.106, 2.501, -2.242], [-3.106, 0.602, -2.242], [0.0, 2.501, -2.242], [0.0, 0.602, -2.242], [-3.106, 0.014, -0.448], [-3.106, 3.089, -0.448], [0.0, 0.014, -0.448], [0.0, 3.089, -0.448], [-6.212, 0.014, -0.448], [-6.212, 3.089, -0.448], [-4.659, 2.501, 0.448], [-4.659, 0.602, 0.448], [-1.553, 2.501, 0.448], [-1.553, 0.602, 0.448], [-7.765, 2.501, 0.448], [-7.765, 0.602, 0.448], [-1.553, 0.014, 2.242], [-1.553, 3.089, 2.242], [-7.765, 0.014, 2.242], [-7.765, 3.089, 2.242], [-4.659, 0.014, 2.242], [-4.659, 3.089, 2.242], [-3.106, 2.501, 3.138], [-3.106, 0.602, 3.138], [0.0, 2.501, 3.138], [0.0, 0.602, 3.138], [-6.212, 2.501, 3.138], [-6.212, 0.602, 3.138], [0.0, 0.014, 4.931], [0.0, 3.089, 4.931], [-6.212, 0.014, 4.931], [-6.212, 3.089, 4.931], [-3.106, 0.014, 4.931], [-3.106, 3.089, 4.931], [-1.55, 2.502, 5.818], [-1.555, 0.605, 5.828], [-7.764, 2.5, 5.825], [-7.765, 0.601, 5.832], [-4.661, 2.502, 5.818], [-4.658, 0.606, 5.828], [-4.655, 4.996, 7.622], [-1.553, 4.996, 7.622], [-7.762, 4.992, 7.624], [-1.544, 3.094, 7.62], [-4.665, 3.094, 7.619], [-7.765, 3.089, 7.634], [-3.104, 2.499, 8.466], [-3.104, 0.611, 8.525], [0.0, 0.599, 8.52], [-6.208, 0.602, 8.52], [-9.315, 2.491, 8.505], [-6.211, 2.493, 8.504], [-3.103, 3.124, 10.269], [-9.321, 4.997, 10.333], [-6.206, 4.995, 10.331], [-3.105, 5.011, 10.358], [-0.002, 3.102, 10.349], [-6.204, 3.098, 10.351], [-4.627, 2.455, 11.08], [-1.578, 2.452, 11.073], [-1.544, 0.633, 11.164], [-7.763, 0.605, 11.144], [-4.668, 0.636, 11.158], [-7.764, 2.44, 11.162], [-7.781, 4.4, 13.078], [-1.099, 0.793, 13.426], [-5.125, 0.735, 13.408], [-3.14, 2.974, 13.687], [-7.777, 1.989, 14.213], [-5.516, 3.489, 15.165], [-0.747, 3.48, 15.136], [-3.123, 0.362, 15.302], [-5.629, 1.029, 16.593], [-0.627, 1.022, 16.585], [-3.129, 2.798, 16.686], [-7.797, 2.984, 16.817], [-3.141, 0.41, 18.307], [-7.793, 0.38, 18.386], [-5.409, 3.561, 18.267], [-0.86, 3.565, 18.262], [-3.129, 2.783, 19.998], [-7.793, 2.831, 19.928], [-5.471, 1.115, 20.012], [-0.798, 1.099, 19.995], [-5.581, 3.506, 21.752], [-0.711, 3.455, 21.764], [-3.114, 0.238, 21.547], [-7.839, 0.388, 21.735], [-5.441, 1.039, 23.13], [-0.872, 0.977, 23.298], [-3.093, 2.726, 23.106], [-7.795, 2.738, 23.739], [-3.37, 0.752, 25.319], [-8.892, 0.924, 25.827], [-5.22, 3.534, 24.805], [-1.093, 3.516, 25.024]]}, "structure_relaxed_in_r2scan": {"lattice_angstrom": [[0.0, 4.974, 0.0], [-9.318, 0.0, 0.0], [3.134, 3.136, 43.896]], "species": ["Ag", "Ag", "Ag", "Ag", "Ag", "Ag", "Ag", "Sb", "Sb", "Ag", "Ag", "Ag", "Ag", "N", "Al", "Al", "N", "Al", "N", "N", "N", "Al", "N", "Al", "Al", "Al", "Al", "N", "Al", "N", "N", "N", "N", "N", "Al", "Al", "Al", "Al", "N", "Al", "N", "Al", "N", "Al", "N", "Al", "N", "Al", "N", "Al", "N", "Al", "N", "Al", "N", "Al", "N", "Al", "N", "Al", "N", "Al", "N", "Al", "N", "Al", "N", "Al", "N", "Al", "N", "Al", "N", "Al", "N", "Al", "N", "Al", "N", "Al", "N", "Al", "N", "Al", "N", "Al", "N", "Al", "N", "Al", "N", "Al", "N", "Al", "N", "Al", "N", "Al", "Al", "Al", "N", "N", "N", "Al", "N", "N", "N", "Al", "Al", "N", "Al", "Al", "Al", "N", "N", "Al", "Al", "N", "N", "N", "Al", "Ag", "Ag", "Ag", "Sb", "Sb", "Ag", "Ag", "Ag", "Ag", "Ag", "Ag", "Ag", "Sb", "Sb", "Ag", "Ag", "Ag", "Ag", "Ag", "Ag", "Sb", "Sb", "Ag", "Ag", "Ag", "Ag", "Ag", "Ag", "Sb", "Sb", "Ag", "Ag"], "cartesian_positions_angstrom": [[-9.437, 2.726, -18.059], [-6.506, 0.023, -16.774], [-3.303, 0.028, -16.247], [-4.9, 2.509, -15.845], [-9.579, 0.204, -16.512], [-7.875, 2.574, -15.741], [-1.563, 2.655, -15.52], [-5.255, 0.185, -14.073], [-1.573, 0.201, -13.844], [-8.035, 5.065, -14.087], [-9.289, 2.542, -13.257], [-3.361, 2.501, -13.319], [-6.403, 2.603, -13.317], [-3.115, 3.103, -11.143], [-0.015, 4.931, -11.129], [-3.077, 4.922, -11.131], [-9.322, 3.112, -11.103], [-6.196, 4.923, -11.13], [-6.22, 3.109, -11.11], [-4.642, 0.61, -10.346], [-7.762, 0.61, -10.355], [-1.565, 2.506, -10.323], [-1.549, 0.615, -10.302], [-4.662, 2.507, -10.33], [-7.766, 2.508, -10.319], [-4.653, 4.973, -8.512], [-7.765, 4.972, -8.515], [-1.558, 3.085, -8.506], [-1.552, 4.975, -8.493], [-4.658, 3.082, -8.511], [-7.768, 3.082, -8.504], [-6.21, 0.598, -7.638], [-3.108, 0.599, -7.624], [-9.312, 0.599, -7.628], [-6.211, 2.501, -7.623], [-0.003, 2.501, -7.62], [-3.109, 2.5, -7.618], [-6.212, 0.012, -5.829], [-6.212, 3.087, -5.83], [-3.107, 0.011, -5.822], [-3.106, 3.088, -5.827], [0.001, 0.011, -5.824], [-0.001, 3.087, -5.828], [-7.765, 2.501, -4.931], [-7.765, 0.602, -4.931], [-4.659, 2.501, -4.931], [-4.659, 0.602, -4.931], [-1.553, 2.501, -4.931], [-1.553, 0.602, -4.931], [-4.659, 0.014, -3.138], [-4.659, 3.089, -3.138], [-1.553, 0.014, -3.138], [-1.553, 3.089, -3.138], [-7.765, 0.014, -3.138], [-7.765, 3.089, -3.138], [-6.212, 2.501, -2.242], [-6.212, 0.602, -2.242], [-3.106, 2.501, -2.242], [-3.106, 0.602, -2.242], [0.0, 2.501, -2.242], [0.0, 0.602, -2.242], [-3.106, 0.014, -0.448], [-3.106, 3.089, -0.448], [0.0, 0.014, -0.448], [0.0, 3.089, -0.448], [-6.212, 0.014, -0.448], [-6.212, 3.089, -0.448], [-4.659, 2.501, 0.448], [-4.659, 0.602, 0.448], [-1.553, 2.501, 0.448], [-1.553, 0.602, 0.448], [-7.765, 2.501, 0.448], [-7.765, 0.602, 0.448], [-1.553, 0.014, 2.242], [-1.553, 3.089, 2.242], [-7.765, 0.014, 2.242], [-7.765, 3.089, 2.242], [-4.659, 0.014, 2.242], [-4.659, 3.089, 2.242], [-3.106, 2.501, 3.138], [-3.106, 0.602, 3.138], [0.0, 2.501, 3.138], [0.0, 0.602, 3.138], [-6.212, 2.501, 3.138], [-6.212, 0.602, 3.138], [0.0, 0.014, 4.931], [0.0, 3.089, 4.931], [-6.212, 0.014, 4.931], [-6.212, 3.089, 4.931], [-3.106, 0.014, 4.931], [-3.106, 3.089, 4.931], [-1.552, 2.501, 5.824], [-1.555, 0.604, 5.827], [-7.765, 2.502, 5.829], [-7.765, 0.604, 5.827], [-4.66, 2.501, 5.824], [-4.657, 0.604, 5.828], [-4.655, 4.999, 7.626], [-1.559, 4.999, 7.626], [-7.765, 4.998, 7.625], [-1.55, 3.097, 7.621], [-4.662, 3.097, 7.621], [-7.765, 3.095, 7.632], [-3.107, 2.503, 8.486], [-3.107, 0.612, 8.53], [-0.005, 0.609, 8.505], [-6.208, 0.609, 8.506], [-9.318, 2.5, 8.508], [-6.211, 2.5, 8.511], [-3.106, 3.134, 10.289], [-9.324, 5.018, 10.326], [-6.206, 5.018, 10.328], [-3.107, 5.027, 10.374], [-0.008, 3.119, 10.333], [-6.204, 3.119, 10.336], [-4.639, 2.467, 11.091], [-1.573, 2.464, 11.081], [-1.54, 0.653, 11.159], [-7.766, 0.643, 11.101], [-4.673, 0.654, 11.161], [-7.766, 2.471, 11.157], [-7.774, 4.47, 13.053], [-1.058, 0.793, 13.445], [-5.163, 0.758, 13.448], [-3.133, 2.901, 13.744], [-7.77, 2.073, 14.184], [-5.493, 3.486, 15.157], [-0.742, 3.487, 15.128], [-3.108, 0.313, 15.302], [-5.598, 1.029, 16.536], [-0.615, 1.034, 16.511], [-3.11, 2.723, 16.728], [-7.773, 3.013, 16.809], [-3.119, 0.352, 18.413], [-7.768, 0.419, 18.386], [-5.389, 3.554, 18.213], [-0.833, 3.575, 18.183], [-3.104, 2.771, 20.006], [-7.775, 2.865, 19.872], [-5.457, 1.084, 20.021], [-0.767, 1.102, 19.965], [-5.633, 3.414, 21.819], [-0.654, 3.378, 21.828], [-3.102, 0.203, 21.535], [-7.827, 0.403, 21.672], [-5.422, 0.914, 23.187], [-0.895, 0.904, 23.29], [-3.113, 2.698, 23.082], [-7.777, 2.563, 23.771], [-3.421, 0.767, 25.383], [-9.043, 0.931, 25.879], [-5.228, 3.404, 24.887], [-1.11, 3.485, 25.007]]}}], "run_times": ["structure search with the learned potential PET-MAD, 4 runs (96 to 200 atoms): 346 to 1,009 s each on 16 vCPUs (AMD EPYC, Intel Xeon).", "r²SCAN relaxation in our DFT code, 4 runs (96 to 200 atoms): 108 to 358 s each on 16 vCPUs (AMD EPYC).", "r²SCAN single point in our DFT code (96 atoms): 140 s on 16 vCPUs (AMD EPYC).", "r²SCAN single point in our DFT code, 3 runs (99 to 200 atoms): 144 to 378 s each on 16 vCPUs (AMD EPYC, Intel Xeon)."]}